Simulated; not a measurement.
{"formula": "RhSn2", "space_group": "I4/mcm", "property": "relaxed structure and ground state", "method": {"name": "PBE+D3", "program": "dft", "in_general": "The crystal is relaxed with density functional theory in a plane-wave PAW code, using PBE+D3, with spin. That is PBE, a GGA functional, with the D3(BJ) correction for dispersion forces. DFT starts from a learned potential's guess (PET-MAD or PET-OMat) where that lies near the starting structure, and from the starting structure too where the guess goes far. A few collinear magnetic orders are tried wherever a moment survives, and the relaxation keeps the starting symmetry unless such an order lowers it. All this is at 0 K, for perfectly ordered crystals, without zero-point energy, spin–orbit coupling or a Hubbard U."}, "structure": {"cell": {"a": 6.423, "c": 5.678}, "sites": [["Rh", "4a", 0, 0, 0.25], ["Sn", "8h", 0.1615, 0.6615, 0]], "relaxed_in": "PBE+D3", "starting_structure": "a measured one from the Crystallography Open Database", "before_relaxation": {"space_group": "I4/mcm", "cell": {"a": 6.41, "c": 5.656}, "sites": [["Rh", "4a", 0, 0, 0.25], ["Sn", "8h", 0.1605, 0.6605, 0]]}}, "values": {"volume_Å3_per_atom": 19.52, "density_g_per_cm3": 9.65, "formation_energy_eV_per_atom": -0.442, "band_gap_eV": 0.0, "magnetic_order": "none"}, "measured": ["Measured at an unlisted temperature: a = 6.410 Å and c = 5.656 Å (Havinga et al., Journal of the Less-Common Metals 27, 169, 1972; COD 1523795). The relaxed volume is 0.8% larger. In the measured cell, the relaxed fractional coordinates put every atom within 0.01 Å of its measured place."], "notes_on_the_results": {"notes": ["Relaxed RhSn₂: space group I4/mcm, 6 atoms in the primitive cell, 19.52 Å³ per atom, 9.65 g/cm³", "Neighbours: Rh has 8 Sn at 2.80 Å and 2 Rh at 2.84 Å. Sn has 4 Rh at 2.80 Å and 11 Sn at 2.93 to 3.52 Å.", "Formation energy: −0.442 eV per atom, from fcc Rh (space group Fm-3m) and white Sn (space group I4_1/amd; PBE+D3 puts this form 49 meV per atom lower than grey Sn).", "Magnetism: no moments. No lower state came from starting with parallel spins.", "Band gap (PBE+D3): none, so it is a metal. The density of states at the Fermi level, averaged over about 0.1 eV, is 0.41 per eV per atom."]}, "run_times": {"this_calculation": ["PBE+D3 single point, 5 runs (6 atoms): from 4 s (256 k-points, light settings) to 12 s (9×9×9 k-mesh) on 4 vCPUs, summing to 32 s.", "PBE+D3 relaxation, 2 runs (6 atoms): 7 s (7×7×7 k-mesh, 5 steps) and 16 s (9×9×9 k-mesh, 4 steps) on 4 vCPUs.", "PBE+D3 single point with band energies (6 atoms, 360 k-points, bands at 163 k-points): 17 s on 4 vCPUs (Intel Xeon).", "s-dftd3, D3 dispersion energies at several volumes (6 atoms): 1 s on 4 vCPUs (Intel Xeon).", "Together these used 4.9 vCPU-minutes."]}}